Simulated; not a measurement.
{"material": "amorphous Cu₆₄P₂₃Ti₁₃", "nominal_atomic_percent": {"Cu": 64.0, "P": 23.0, "Ti": 13.0}, "how_its_cells_were_made": "The learned potential PET-MAD-S 1.6 cooled 6 melts of about 100 atoms (starting temperature 1600 to 2000 K) at 17 to 22 K/ps, with its pressure corrected to DFT's, to 45% of their starting temperature, and then to 300 K in a few ps. VASP, in r²SCAN at one k-point, without spin, then relaxed each glass's atoms and volume at 0 K. So fast a quench leaves more disorder than a real glass has, and the composition may really crystallise or unmix.", "caution": "Some of these results are doubtful; see the notes after them.", "cell": "Number 4 of 6. One cell's values scatter about the glass's.", "atoms_in_the_cell": {"Cu": 65, "P": 23, "Ti": 13}, "structure": {"method": "A learned potential's quench, relaxed in r²SCAN by VASP.", "cubic_cell_side_angstrom": 10.974, "positions_angstrom": {"Cu": [[5.57, 5.16, 5.39], [6.58, 7.72, 8.51], [7.98, 6.5, 0.04], [5.49, 6.64, 10.57], [2.6, 3.77, 2.38], [4.05, 5.01, 0.7], [9.45, 2.86, 9.95], [10.66, 1.06, 0.73], [1.12, 9.79, 5.68], [8.77, 6.13, 2.29], [5.96, 10.21, 6.05], [8.51, 10.64, 5.05], [7.61, 8.38, 5.73], [3.44, 6.08, 6.01], [7.19, 6.58, 4.17], [10.77, 10.4, 3.68], [5.02, 3.79, 2.48], [1.72, 1.11, 2.53], [10.37, 1.72, 3.09], [7.2, 1.39, 6.25], [5.34, 5.66, 7.89], [7.74, 1.4, 8.77], [2.25, 0.93, 5.01], [0.18, 3.73, 1.85], [8.74, 0.01, 2.33], [0.9, 1.82, 9.57], [4.53, 1.57, 5.94], [3.74, 1.82, 1.09], [9.99, 8.7, 5.53], [8.79, 2.97, 1.43], [0.04, 6.57, 1.39], [7.66, 6.12, 6.93], [5.34, 7.68, 6.32], [1.14, 0.23, 7.73], [9.55, 6.45, 4.58], [8.29, 3.63, 7.76], [5.49, 0.97, 8.11], [7.86, 4.41, 5.26], [5.87, 8.78, 3.74], [10.06, 1.77, 7.75], [6.29, 0.35, 3.9], [0.31, 7.99, 3.39], [3.37, 2.77, 9.76], [1.39, 2.66, 6.87], [8.3, 8.8, 1.0], [3.64, 3.83, 7.34], [4.07, 7.43, 1.93], [7.74, 10.09, 7.69], [1.11, 2.98, 4.23], [9.69, 4.05, 3.72], [6.02, 3.37, 6.91], [7.33, 4.2, 2.9], [8.09, 1.95, 3.77], [8.75, 8.59, 3.38], [0.81, 5.47, 3.6], [6.16, 6.16, 2.01], [0.89, 6.91, 5.6], [3.64, 3.66, 4.77], [10.82, 1.09, 5.48], [4.1, 1.66, 3.41], [10.66, 9.53, 1.4], [10.26, 8.06, 10.53], [5.98, 2.85, 4.47], [6.59, 4.32, 0.53], [6.06, 3.24, 9.35]], "P": [[3.1, 1.5, 7.8], [8.28, 8.59, 9.7], [4.18, 10.56, 4.56], [7.26, 5.19, 9.2], [1.74, 9.73, 2.51], [5.21, 9.5, 8.21], [4.31, 8.67, 10.96], [3.68, 5.04, 9.41], [5.22, 1.39, 10.42], [0.14, 3.78, 8.55], [1.62, 2.45, 0.62], [8.37, 1.1, 0.09], [0.94, 10.33, 10.07], [2.47, 8.01, 6.67], [2.23, 6.03, 1.83], [4.82, 6.8, 4.02], [1.05, 6.94, 9.65], [9.1, 2.6, 5.73], [1.79, 4.62, 5.64], [6.65, 10.05, 1.93], [9.9, 6.83, 6.89], [9.98, 10.42, 7.08], [9.76, 4.87, 0.43]], "Ti": [[2.96, 8.43, 4.25], [6.45, 1.64, 1.56], [9.61, 10.65, 9.58], [6.38, 10.19, 10.35], [3.41, 10.19, 6.87], [1.48, 4.77, 10.57], [1.95, 8.36, 0.49], [3.46, 7.48, 8.84], [4.13, 10.23, 2.03], [9.78, 5.7, 9.07], [0.47, 8.62, 8.07], [3.37, 10.69, 9.67], [10.51, 4.53, 6.29]]}}, "density": {"method": "The volume that VASP's r²SCAN gave after the learned potential's quench.", "known_error": "Against 31 measured amorphous metals it was 3% high on average, and its root-mean-square error in a change was 9%.", "g_per_cm3": 6.87}, "resistivity": {"method": "Calculated by the Kubo–Greenwood formula, in r²SCAN without spin, by our plane-wave PAW DFT code, at 500 eV on a shifted 3×3×3 mesh. The formula's delta function is broadened to a half-width of 0.1 eV at 1/e of its height. The conductivity is averaged over the axes. The structure is VASP's relaxed one, with no thermal motion, so the temperature enters only by the Fermi function. Spin–orbit coupling, localisation beyond the cell, and a real sample's impurities, voids and surfaces are left out.", "known_error": "It narrowly missed our bar on 93 measured amorphous metals with under 40% of Mn, Fe and Co. It was about 10% low on average, and the root-mean-square error of the logarithm was 26% (32% among films), against 53% for one constant. By a split made afterwards, the 71 that are based on transition metals give 21% against 28%, with 83% of clearly different pairs in the right order, where our bar is 85%. All ten that measure over 300 µΩ cm came out at 0.4 to 0.7 of that. Only one of the 93 held nitrogen, and none was a boride or phosphide of an early transition metal.", "at_300_k_microohm_cm": 205.0, "at_other_broadenings_microohm_cm": {"0.05 eV": 218.0, "0.2 eV": 210.0, "0.4 eV": 200.0}, "notes_on_the_results": {"cautions": ["The ten checked alloys that were calculated at over 200 µΩ cm came out at 0.5 to 1.4 of their measured values, and mostly too low."]}}, "density_of_states": {"method": "Our sums over the same levels, in r²SCAN without spin, by our plane-wave PAW DFT code, each broadened by exp(−x²/s²) with s = 0.15 eV, and counting both spins.", "known_error": "It wasn't checked against measurements. A measured Sommerfeld coefficient is larger than the bare one, by the electrons' coupling to vibrations and spins.", "at_the_fermi_level_per_ev_and_atom": 0.35}, "notes_on_the_results": {"caution": ["Some or all of this alloy's cells have partly unmixed, into domains about as wide as a cell. So the values can depend on the cell's size, and needn't be a uniform glass's."]}, "run_times": ["r²SCAN ground state and Kubo–Greenwood sums in our DFT code (101 atoms): 247 s on 16 vCPUs (AMD EPYC)."]}